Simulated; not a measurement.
{"formula": "SrCa3IrO6", "space_group": "C2", "property": "orbital make-up of the electronic states", "method": {"name": "r²SCAN, with Löwdin's projections of the states", "program": "our DFT code", "known_error": "In our tests on 61 crystals, our DFT code and VASP agreed within 0.05 eV on a centre and 1 point on a share nine times in ten, but another choice of orbitals often changes a share by 10 to 60% of itself, and typically moves a centre by 0.1 eV, or by 0.3 for an early metal's d and 0.7 for a metal's p."}, "notes": ["Our DFT code projects the states on free atoms' orbitals, made orthogonal by Löwdin's method, and our own script averages over energy, so counts and shares are approximate.", "A shell's centre is the mean energy of the middle 80% of its filled states, over all its element's atoms, and its marks are the means around their 10% and 90% points. Its count includes its share of the bonds, so a formally empty shell has one too.", "What a shell has below the lowest energy that is counted, as in the 2s bands of N, O and F, is left out, so its count can be short.", "Energies are from the valence-band top, and states are counted down to −12 eV. A shell may have gaps between its marks, so its centre is a mean and needn't be a level. Weight in a distant band can pull a mark far out, and the centre too.", "The shares of the highest filled and the lowest empty state are means over any states that are degenerate with them. Those within 0.3 eV can differ, since a flatter band nearby can outweigh that state.", "The rest of the states lies in shells that aren't named, such as most elements' outer s, or in no orbital, as between the atoms. Most metals' empty p shells aren't projected on, so their neighbours' counts and shares take in part of that weight.", "The empty d shells of Sr and Ca are projected on for the shares, and not for the counts.", "The d shells of Sr and Ca are wide enough to take in part of the neighbours' states, so their weight in the filled states can be too high.", "These states are calculated without spin–orbit coupling, which would split Ir 5d.", "The remaining notes are on the crystal's structure and ground state.", "The magnetic orders were compared without spin–orbit coupling, which is strong on Ir, and can change which is lowest.", "r²SCAN can choose the wrong magnetic order, or give one to a crystal that really has none."], "caution": "The crystal's structure or ground state is in some doubt; see the notes after the results.", "values": {"filled_shells": {"Ir 5d": {"electrons_per_atom": 6.7, "centre_eV": -3.67, "lower_mark_eV": -6.0, "upper_mark_eV": -0.3}, "O 2p": {"electrons_per_atom": 5.2, "centre_eV": -3.45, "lower_mark_eV": -5.7, "upper_mark_eV": -1.7}}, "shares_within_0.3_eV_of_the_valence_band_top_percent": {"Ir 5d": 53, "O 2p": 41, "Ca 3d": 3, "Sr 4d": 1, "the rest": 2}, "shares_within_0.3_eV_of_the_conduction_band_bottom_percent": {"Ir 5d": 59, "O 2p": 34, "Ca 3d": 3, "Sr 4d": 1, "the rest": 2}, "shares_of_the_highest_filled_state_percent": {"Ir 5d": 53, "O 2p": 42, "Ca 3d": 1, "the rest": 3}, "shares_of_the_lowest_empty_state_percent": {"Ir 5d": 58, "O 2p": 34, "Ca 3d": 4, "Sr 4d": 2, "the rest": 2}}, "structure": {"cell": {"a": 9.153, "b": 9.657, "c": 6.613, "beta": 90.58}, "sites": [["Sr", "4c", 0.1855, 0, 0.1335], ["Ca", "2a", 0, 0.3285, 0], ["Ca", "2a", 0, 0.6819, 0], ["Ca", "2b", 0, 0.1802, 0.5], ["Ca", "2b", 0, 0.5343, 0.5], ["Ca", "4c", 0.1826, 0.8577, 0.6359], ["Ir", "4c", 0.2469, 0.6812, 0.2536], ["O", "4c", 0.0639, 0.79, 0.3059], ["O", "4c", 0.0719, 0.0693, 0.7936], ["O", "4c", 0.1236, 0.5092, 0.1778], ["O", "4c", 0.1289, 0.3501, 0.6674], ["O", "4c", 0.2429, 0.751, 0.9609], ["O", "4c", 0.2484, 0.1201, 0.4559]], "relaxed_in": "r²SCAN", "starting_structure": "a calculated one from the Materials Project"}, "ground_state": {"method": "r²SCAN", "program": "our DFT code", "energy_above_hull_meV_per_atom": 31, "magnetic_order": "antiferromagnetic", "kind_of_order_is_decided_in_this_method": false}, "notes_on_the_results": {"notes": ["The remaining notes are on the crystal's structure and ground state.", "The ground state's band edges weren't searched for again with spin–orbit coupling, so its gap with that may be too wide.", "Without a U, the gap in r²SCAN of a compound with moments on an open d shell can be several times too narrow."]}, "run_times": {"this_property": ["Our DFT code, r²SCAN single point with density of states, 2 runs (44 atoms, 60 k-points, 324-point k-mesh for the density of states, spin-polarised): 10 to 11 min each on 16 vCPUs (AMD EPYC).", "Of these, the runs added for the analysis of the shells (methods run: r²SCAN) used 2.9 vCPU-hours.", "Of these, the runs added for the analysis of the band edges (methods run: r²SCAN) used 2.7 vCPU-hours.", "A calculation may also rest on runs that weren't added for it."]}}